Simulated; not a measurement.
{"formula": "AgZnFeF6", "space_group": "P-31c", "property": "effective masses", "method": {"name": "r²SCAN+U without spin–orbit coupling or phonons, as the bare bands' conductivity masses, averaged over each edge's carriers at 300 K", "program": "The DFT code and BoltzTraP2 26.3.1"}, "notes": ["A carrier's mass is the harmonic mean over directions.", "The distance to the next band is the least at one k-point, among the states within 0.1 eV of the edge.", "The masses are averaged over magnetic domains.", "The moments are held in their order, which a real crystal may have lost at 300 K. Another order, even of nearly the same energy, can halve or double a heavy mass.", "Values are capped at 50 mₑ. A heavier mass is only rough, and the interpolation's noise can make it far too light.", "These masses can depend strongly on the U, and with the same U two codes differed by a quarter in one of our tests. Real carriers in such a crystal may hop as small polarons, which are left out.", "The remaining notes are on the crystal's structure and ground state.", "In our tests on five chlorides and bromides, the gap in r²SCAN with a U was up to 1.5 eV too narrow. We have tested no fluoride, whose gap may be several eV too narrow.", "r²SCAN+U can choose the wrong magnetic order, or give one to a crystal that really has none."], "caution": "Some of these results are doubtful; see the notes after them.", "values": {"electron_mass_mₑ": "over 50", "electron_masses_by_direction_mₑ": {"in the ab plane": "over 50", "along c": "over 50"}, "electron_density_of_states_mass_mₑ": 47, "effective_density_of_conduction_states_at_300_K_per_cm3": 8.2e+21, "distance_to_the_next_conduction_band_of_its_spin_eV": 0.0, "hole_mass_mₑ": 8.8, "hole_masses_by_direction_mₑ": {"in the ab plane": 11, "along c": 6.6}, "hole_density_of_states_mass_mₑ": 15, "effective_density_of_valence_states_at_300_K_per_cm3": 1.5e+21, "distance_to_the_next_valence_band_of_its_spin_eV": 0.0}, "structure": {"cell": {"a": 5.319, "c": 10.102}, "sites": [["Ag", "2b", 0, 0, 0], ["Zn", "2c", "1/3", "2/3", 0.25], ["Fe", "2d", "2/3", "1/3", 0.25], ["F", "12i", 0.0119, 0.3786, 0.6441]], "relaxed_in": "r²SCAN+U (U = 2.5 eV on Fe)", "starting_structure": "a calculated one from the Alexandria database"}, "ground_state": {"method": "r²SCAN+U", "program": "dft", "energy_above_hull_meV_per_atom": 31, "magnetic_order": "antiferromagnetic"}, "notes_on_the_results": {"notes": ["Electrons: 170 mₑ in the ab plane and 340 along c, with a harmonic mean of 200. Their density-of-states mass, with all bands and valleys, is 47.4 mₑ. At the edge's own wavevector, the next band of its spin lies 0.02 eV higher. Among the states within 0.1 eV of the edge, that vertical distance falls to zero.", "The gap of these bands, 1.90 eV, is well under HSE06's, 3.32, but HSE06 can overstate the gaps of such compounds, so either may be the nearer.", "The magnetic cell is twice as large as the crystal's primitive cell. That folds the bands, so the next band can be the same one, brought from another wavevector."], "on_the_method": {"known_error": "We have no test on magnets or on bands as narrow as its electrons' and holes', whose masses depend strongly on the functional and the U, and whose real carriers often hop as small polarons."}}, "run_times": {"this_property": ["r²SCAN+U single point with band energies, 8 runs (36 atoms, 96 k-points, spin-polarised): from 28 s (bands at 2 k-points) to 3.4 min (bands at 160 k-points) on 16 vCPUs (AMD EPYC), summing to 14 min.", "BoltzTraP2, band interpolation and Boltzmann transport (36 atoms, 28 bands, 485 irreducible k-points): 7 s on 4 vCPUs (Intel Xeon).", "Together these used 3.7 vCPU-hours."]}}